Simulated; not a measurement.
{"formula": "BaV2O6·H2O", "space_group": "P2_12_12_1", "property": "cell", "units": {"volume": "Å³ per atom", "a": "Å", "b": "Å", "c": "Å"}, "notes": ["A calculated cell leaves out zero-point and thermal expansion, unless its method names them.", "The ground states with a U are in PBE+U (U = 2.4 eV on V).", "A method without structure_from relaxed the crystal itself. Its time sums all of its runs on this crystal, with any search of magnetic orders. A method with structure_from starts from that ground state, whose runs its time leaves out, and so does one with relaxed_again_from, which then relaxes the crystal by its own method. Runs on elements and free atoms, which many crystals share, are mostly left out too. Machines differ, so like runs' times can differ severalfold. K-points are counted before symmetry."], "caution": "Some of these results are doubtful; see the notes after them.", "calculated": {"the local density approximation": [{"method": "LDA", "program": "our DFT code", "values": {"volume": 12.64, "a": 7.23, "b": 8.847, "c": 9.486}, "vCPU_hours": 0.7, "longest_run": "Our DFT code, LDA single point (48 atoms, 16 k-points, spin-polarised): 1.9 min on 4 vCPUs (Intel Xeon)"}], "GGAs": [{"method": "AM05", "program": "VASP 6.6.1", "values": {"volume": 13.99, "a": 7.383, "b": 8.987, "c": 10.12}}, {"method": "BLYP", "program": "our DFT code", "caution": "Some of these results are doubtful; see the notes after them.", "values": {"volume": 15.62, "a": 7.554, "b": 9.229, "c": 10.758}, "vCPU_hours": 1.4, "longest_run": "Our DFT code, BLYP relaxation (48 atoms, 3×3×3 k-mesh, 10 steps): 86 s on 16 vCPUs (AMD EPYC)"}, {"method": "PBE", "program": "VASP 6.6.1", "values": {"volume": 14.49, "a": 7.455, "b": 9.08, "c": 10.276}}, {"method": "PBE", "program": "our DFT code", "values": {"volume": 14.5, "a": 7.456, "b": 9.079, "c": 10.279}, "vCPU_hours": 1.1, "longest_run": "Our DFT code, PBE single point with band energies (48 atoms, 3×3×3 k-mesh, bands at 19 k-points): 53 s on 16 vCPUs (Intel Xeon)"}, {"method": "PBEsol", "program": "our DFT code", "values": {"volume": 13.48, "a": 7.334, "b": 8.94, "c": 9.869}, "vCPU_hours": 0.98, "longest_run": "Our DFT code, PBEsol relaxation (48 atoms, 3×3×3 k-mesh, 8 steps): 68 s on 16 vCPUs (Intel Xeon)"}, {"method": "PBEsol", "program": "VASP 6.6.1", "values": {"volume": 13.47, "a": 7.332, "b": 8.942, "c": 9.864}}, {"method": "revPBE", "program": "our DFT code", "caution": "Some of these results are doubtful; see the notes after them.", "values": {"volume": 15.81, "a": 7.576, "b": 9.2, "c": 10.887}, "vCPU_hours": 1.1, "longest_run": "Our DFT code, revPBE single point with band energies (48 atoms, 3×3×3 k-mesh, bands at 48 k-points): 72 s on 16 vCPUs (Intel Xeon)"}, {"method": "RPBE", "program": "our DFT code", "caution": "Some of these results are doubtful; see the notes after them.", "values": {"volume": 16.09, "a": 7.606, "b": 9.221, "c": 11.01}, "vCPU_hours": 1.1, "longest_run": "Our DFT code, RPBE relaxation (48 atoms, 3×3×3 k-mesh, 11 steps): 56 s on 16 vCPUs (Intel Xeon)"}, {"method": "PBEsol, at 300 K with vibrations, on the crystal relaxed again in that", "program": "Our DFT code; the learned potential PET-OMAD; the learned potential PET-MAD; the learned potential PET-OMat", "relaxed_again_from": "r²SCAN", "calculation": "quasi-harmonic phonons", "notes": ["Learned potentials only chose its wavevectors and screened its stability."], "values": {"volume": 13.74}, "details": {"volume": "and 13.48 without them"}, "vCPU_hours": 26, "longest_run": "Our DFT code, PBEsol single point (96 atoms, 18 k-points): 95 s on 16 vCPUs (AMD EPYC)"}], "GGAs with dispersion forces": [{"method": "BEEF-vdW", "program": "VASP 6.6.1", "values": {"volume": 14.74, "a": 7.5, "b": 9.136, "c": 10.323}}, {"method": "optB86b-vdW", "program": "VASP 6.6.1", "values": {"volume": 13.44, "a": 7.362, "b": 8.99, "c": 9.751}}, {"method": "optB88-vdW", "program": "VASP 6.6.1", "values": {"volume": 13.57, "a": 7.383, "b": 9.013, "c": 9.787}}, {"method": "PBE+D3", "program": "our DFT code", "values": {"volume": 13.67, "a": 7.395, "b": 9, "c": 9.861}, "vCPU_hours": 0.83, "longest_run": "Our DFT code, PBE+D3 single point with band energies (48 atoms, 3×3×3 k-mesh, bands at 48 k-points): 36 s on 16 vCPUs (AMD EPYC)"}, {"method": "rev-vdW-DF2", "program": "VASP 6.6.1", "values": {"volume": 13.57, "a": 7.377, "b": 8.998, "c": 9.814}}, {"method": "revPBE+D3", "program": "our DFT code", "values": {"volume": 13.7, "a": 7.435, "b": 9.031, "c": 9.791}, "vCPU_hours": 0.9, "longest_run": "Our DFT code, revPBE+D3 relaxation (48 atoms, 3×3×3 k-mesh, 8 steps): 66 s on 16 vCPUs (AMD EPYC)"}, {"method": "rVV10", "program": "VASP 6.6.1", "values": {"volume": 13.68, "a": 7.41, "b": 9.049, "c": 9.791}}, {"method": "vdW-DF-cx", "program": "VASP 6.6.1", "values": {"volume": 13.41, "a": 7.34, "b": 8.97, "c": 9.778}}, {"method": "vdW-DF2", "program": "VASP 6.6.1", "values": {"volume": 14.59, "a": 7.528, "b": 9.172, "c": 10.144}}, {"method": "vdW-DF3-opt2", "program": "VASP 6.6.1", "values": {"volume": 13.41, "a": 7.357, "b": 8.981, "c": 9.744}}], "meta-GGAs": [{"method": "LAK", "program": "VASP 6.6.1", "values": {"volume": 13.7, "a": 7.438, "b": 9.037, "c": 9.784}}, {"method": "MS2", "program": "VASP 6.6.1", "values": {"volume": 13.71, "a": 7.378, "b": 8.984, "c": 9.928}}, {"method": "r²SCAN", "program": "our DFT code", "values": {"volume": 13.57, "a": 7.39, "b": 8.996, "c": 9.797}, "vCPU_hours": 1.1, "longest_run": "Our DFT code, r²SCAN single point with band energies (48 atoms, 3×3×3 k-mesh, bands at 43 k-points): 56 s on 16 vCPUs (AMD EPYC)"}, {"method": "r²SCAN", "program": "VASP 6.6.1", "values": {"volume": 13.56, "a": 7.389, "b": 9, "c": 9.784}}, {"method": "r²SCAN", "program": "ABINIT 10.8.3", "values": {"volume": 13.7, "a": 7.412, "b": 9.024, "c": 9.834}}, {"method": "r²SCAN+D3", "program": "our DFT code", "values": {"volume": 13.22, "a": 7.355, "b": 8.982, "c": 9.605}, "vCPU_hours": 1.1, "longest_run": "Our DFT code, r²SCAN+D3 relaxation (48 atoms, 3×3×3 k-mesh, 11 steps): 49 s on 16 vCPUs (Intel Xeon)"}, {"method": "r²SCAN+D4", "program": "our DFT code", "values": {"volume": 13.31, "a": 7.366, "b": 8.985, "c": 9.652}, "vCPU_hours": 1.2, "longest_run": "Our DFT code, r²SCAN+D4 relaxation (48 atoms, 12 k-points, 7 steps): 50 s on 16 vCPUs (Intel Xeon)"}, {"method": "r²SCAN+rVV10", "program": "our DFT code", "values": {"volume": 13.07, "a": 7.343, "b": 8.982, "c": 9.514}, "vCPU_hours": 1.1, "longest_run": "Our DFT code, r²SCAN+rVV10 relaxation (48 atoms, 3×3×3 k-mesh, 11 steps): 46 s on 16 vCPUs (Intel Xeon)"}, {"method": "SCAN", "program": "VASP 6.6.1", "values": {"volume": 13.43, "a": 7.369, "b": 8.979, "c": 9.746}}, {"method": "r²SCAN, at 300 K with vibrations", "program": "Our DFT code; the learned potential PET-OMAD; the learned potential PET-MAD; the learned potential PET-OMat", "structure_from": "r²SCAN", "calculation": "quasi-harmonic phonons", "notes": ["Learned potentials only chose its wavevectors and screened its stability."], "values": {"volume": 13.75}, "details": {"volume": "and 13.57 without them"}, "vCPU_hours": 53, "longest_run": "Our DFT code, r²SCAN single point (96 atoms, 8 k-points): 84 s on 16 vCPUs (Intel Xeon)"}], "functionals with a Hubbard U": [{"method": "PBE+U", "program": "our DFT code", "values": {"volume": 14.54, "a": 7.456, "b": 9.089, "c": 10.301}, "vCPU_hours": 1.1, "longest_run": "Our DFT code, PBE+U single point with band energies (48 atoms, 72 k-points, bands at 19 k-points): 61 s on 16 vCPUs (Intel Xeon)"}], "hybrid functionals": [{"method": "B3LYP", "program": "our DFT code", "caution": "Some of these results are doubtful; see the notes after them.", "values": {"volume": 14.77, "a": 7.471, "b": 9.103, "c": 10.422}, "vCPU_hours": 3.0, "longest_run": "Our DFT code, B3LYP relaxation (48 atoms, 8 k-points, 8 steps): 2.6 min on 16 vCPUs (AMD EPYC)"}, {"method": "HSE06", "program": "our DFT code", "values": {"volume": 14.04, "a": 7.397, "b": 9.003, "c": 10.12}, "vCPU_hours": 2.4, "longest_run": "Our DFT code, HSE06 relaxation (48 atoms, 8 k-points, 7 steps): 1.9 min on 16 vCPUs (AMD EPYC)"}, {"method": "HSE06+D3", "program": "our DFT code", "values": {"volume": 13.19, "a": 7.32, "b": 8.919, "c": 9.698}, "vCPU_hours": 2.1, "longest_run": "Our DFT code, HSE06+D3 relaxation (48 atoms, 8 k-points, 8 steps): 2.4 min on 16 vCPUs (Intel Xeon)"}, {"method": "HSEsol", "program": "our DFT code", "values": {"volume": 13.35, "a": 7.31, "b": 8.901, "c": 9.847}, "vCPU_hours": 8.4, "longest_run": "Our DFT code, HSEsol relaxation (48 atoms, 8 k-points, 10 steps): 21 min on 16 vCPUs (AMD EPYC)"}, {"method": "PBE0", "program": "our DFT code", "values": {"volume": 14.0, "a": 7.394, "b": 9.001, "c": 10.101}, "vCPU_hours": 2.6, "longest_run": "Our DFT code, PBE0 relaxation (48 atoms, 8 k-points, 7 steps): 2.3 min on 16 vCPUs (AMD EPYC)"}, {"method": "r²SCAN0", "program": "our DFT code", "values": {"volume": 13.43, "a": 7.354, "b": 8.946, "c": 9.795}, "vCPU_hours": 2.6, "longest_run": "Our DFT code, r²SCAN0 relaxation (48 atoms, 8 k-points, 6 steps): 3.9 min on 16 vCPUs (Intel Xeon)"}, {"method": "r²SCANh", "program": "our DFT code", "values": {"volume": 13.51, "a": 7.375, "b": 8.975, "c": 9.796}, "vCPU_hours": 2.6, "longest_run": "Our DFT code, r²SCANh relaxation (48 atoms, 8 k-points, 6 steps): 3.3 min on 16 vCPUs (Intel Xeon)"}]}, "without_a_value": [{"methods": ["revTPSS in VASP"], "why": "It gave no result. It was stopped before it finished."}, {"methods": ["r²SCAN-L in VASP"], "why": "Our set-up doesn't run it."}, {"methods": ["OFR2 in VASP"], "why": "Our set-up doesn't run it."}, {"methods": ["AFQMC on the volume, on r²SCAN in our DFT code"], "why": "Our set-up doesn't run it: Its cell has over 168 electrons to be walked, which is too many for the memory that a run is given here."}], "notes_on_the_results": {"notes": ["The starting structure is one from the Crystallography Open Database (Avtamonova et al., Izvestiya Akademii Nauk SSSR, Neorganicheskie Materialy, 1988), to which we added H by geometry, with 48 atoms in the primitive cell."], "notes_on_several_methods": [{"methods": ["BLYP", "revPBE", "RPBE", "B3LYP"], "note": "Its relaxation moved far from the starting structure, so its bonding may differ from the real crystal's."}]}}